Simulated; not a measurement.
{"formula": "Sr2NiIn2Sn4", "space_group": "I4/mmm", "property": "orbital make-up of the electronic states", "method": {"name": "r²SCAN, with Löwdin's projections of the states", "program": "our DFT code", "known_error": "In our tests on 61 crystals, our DFT code and VASP agreed within 0.05 eV on a centre and 1 point on a share nine times in ten, but another choice of orbitals often changes a share by 10 to 60% of itself, and typically moves a centre by 0.1 eV, or by 0.3 for an early metal's d and 0.7 for a metal's p."}, "notes": ["Our DFT code projects the states on free atoms' orbitals, made orthogonal by Löwdin's method, and our own script averages over energy, so counts and shares are approximate.", "A shell's centre is the mean energy of the middle 80% of its filled states, over all its element's atoms, and its marks are the means around their 10% and 90% points. Its count includes its share of the bonds, so a formally empty shell has one too.", "Energies are from the Fermi level, and states are counted down to −12 eV, or −17 for In 5s, In 5p, Sn 5s and Sn 5p. A shell may have gaps between its marks, so its centre is a mean and needn't be a level. Weight in a distant band can pull a mark far out, and the centre too.", "Densities of states are of both spins, and are converged to about 5%, except beside narrow peaks and in dips. Those at the Fermi level are averaged over about 0.1 eV, so beside a steep edge they take in its tail.", "The rest of the states lies in shells that aren't named, such as most elements' outer s, or in no orbital, as between the atoms. Most metals' empty p shells aren't projected on, so their neighbours' counts and shares take in part of that weight.", "The empty d shell of Sr is projected on for the shares, and not for the counts.", "The d shell of Sr is wide enough to take in part of the neighbours' states, so its weight at the Fermi level can be too high.", "These states are calculated without spin–orbit coupling, which would split In 5p and Sn 5p."], "values": {"filled_shells": {"Ni 3d": {"electrons_per_atom": 9.0, "centre_eV": -1.98, "lower_mark_eV": -3.0, "upper_mark_eV": -1.0}, "In 5s": {"electrons_per_atom": 1.4, "centre_eV": -5.29, "lower_mark_eV": -8.4, "upper_mark_eV": -1.6}, "In 5p": {"electrons_per_atom": 2.1, "centre_eV": -3.19, "lower_mark_eV": -8.3, "upper_mark_eV": -0.8}, "Sn 5s": {"electrons_per_atom": 1.6, "centre_eV": -7.16, "lower_mark_eV": -9.5, "upper_mark_eV": -2.6}, "Sn 5p": {"electrons_per_atom": 2.8, "centre_eV": -2.75, "lower_mark_eV": -6.6, "upper_mark_eV": -0.7}}, "states_at_the_fermi_level_per_eV_per_atom": 0.43, "mean_states_per_eV_per_atom_in_ranges_from_the_fermi_level": {"−1.5 to 0 eV": 0.57, "−0.3 to 0 eV": 0.5, "0 to 0.3 eV": 0.51, "0 to 1.5 eV": 0.48}, "shares_at_the_fermi_level_percent": {"Sn 5p": 39, "Sr 4d": 16, "Ni 3d": 15, "In 5p": 12, "Sn 5s": 8, "In 5s": 5, "the rest": 4}, "states_at_the_fermi_level_per_eV_per_atom_of_its_element": {"Sr 4d": 0.32, "Ni 3d": 0.58, "In 5s": 0.099, "In 5p": 0.23, "Sn 5s": 0.079, "Sn 5p": 0.38}}, "structure": {"cell": {"a": 6.987, "c": 9.628}, "sites": [["Sr", "4d", 0, 0.5, 0.25], ["Ni", "2a", 0, 0, 0], ["In", "4e", 0, 0, 0.2742], ["Sn", "8h", 0.2656, 0.2656, 0]], "relaxed_in": "r²SCAN", "starting_structure": "a calculated one from the Alexandria database"}, "ground_state": {"method": "r²SCAN", "program": "our DFT code", "energy_above_hull_meV_per_atom": 113, "magnetic_order": "none"}, "notes_on_the_results": {"notes": ["Within 1.5 eV of the Fermi level the density of states, per eV and atom and averaged over about 0.1 eV, is highest (1.46) at the lower end of that range. Within 1.5 eV of the Fermi level it is lowest (0.34) at −0.65 eV."]}, "run_times": {"this_property": ["Our DFT code, r²SCAN single point with density of states, 2 runs (9 atoms, 7×7×7 k-mesh, 13×13×13 k-mesh for the density of states): 35 to 45 s each on 16 vCPUs (Intel Xeon).", "Of these, the runs added for the analysis of the shells (methods run: r²SCAN) used 12 vCPU-minutes.", "Of these, the runs added for the analysis of the Fermi level (methods run: r²SCAN) used 9.3 vCPU-minutes.", "A calculation may also rest on runs that weren't added for it."]}}